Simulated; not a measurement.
{"material": "rock-salt CaO with 2 Ba for Ca in 16 formula units, with its cations in a quasi-random order, stress-free", "wanted": "its permittivity, soft modes and gap, as a capacitor's dielectric", "series": ["rock-salt MO with 2 Ba for M in 16 formula units, with its cations in a quasi-random order, stress-free: M changes", "rock-salt CaO with 2 M for Ca in 16 formula units, with its cations in a quasi-random order, stress-free: M changes", "rock-salt CaO with n times 1 Ba for Ca, with its cations in a quasi-random order, stress-free: the share changes"], "method": "Plane-wave PAW DFT in VASP 6.6.1 (a patched build, r10), at 0 K and without spin, in a neutral periodic cell, Ca₁₄Ba₂O₁₆. It has a cutoff of 600 eV, mostly the GW potentials, a correction for Pulay stress, and 16 k-points, moved a quarter of a step off Γ. Its cations' order is the one in that cell whose pair correlations are nearest to a random alloy's. The learned potential PET-MAD searched for distortions from 34 shaken starts, and PBEsol relaxed its lowest minimum. Each functional relaxed the atoms and the lattice itself, and went on downhill wherever a vibration at Γ was unstable, alone or with a strain, whose stiffness was taken from the learned potential. So only distortions with this cell's period were tried. Force constants are by central differences: along all 93 directions in PBEsol, and along the soft and polar ones (8 in r²SCAN+rVV10 and 8 in the LDA) in the others, with PBEsol's between the rest. Optical permittivities and Born charges are by perturbation theory, which VASP doesn't have for meta-GGAs. So each permittivity that is labelled r²SCAN+rVV10 has that functional's structure and forces, but PBEsol's optical part and Born charges on that structure. For fields of 1 MV/cm, the atoms are relaxed at fixed strain under the field's forces on their zero-field Born charges, with the symmetry that the field leaves. Gaps are on a finer mesh through Γ. A hybrid's is for the r²SCAN+rVV10 structure, as PBEsol's gap there plus the hybrid's change from it on a coarse mesh. The dielectric-dependent hybrid is PBE0 with its share of exact exchange set to 1 over PBEsol's mean optical permittivity there.", "definitions": "Permittivities are relative and at fixed strain, for one domain with classical ions at 0 K, and have no part from moving walls, hopping defects or carriers. a, b and c are the conventional axes of the ideal rock-salt structure, as this cell deforms them. Where it shears them, values along a, b and c are along the three perpendicular directions that lie nearest to them. A mean is a third of the trace. A numerical range is for every force constant being 0.1 eV/Å² stiffer or softer, and a permittivity is given as over a value where a direction that carries a dipole is too flat to resolve. The permittivity between two fields is the change in electric displacement over the change in field, each applied to the relaxed cell. An axis's soft mode is the lowest transverse vibration that gives at least a tenth of the ions' permittivity along it, or else the one that gives most. Where several give about a tenth, a slight change in the forces can change which that is. A negative frequency is an imaginary one. A polar distortion is one that allows a polarisation which the ions on their ideal sites wouldn't, and may be only a dopant's off-centring. Shifts are from the nearest ideal sites, less the anions' mean shift. Their polarisation has no part from the electrons, and includes that of the atoms that move around a dopant or vacancy, which isn't ferroelectricity. Space groups hold within 0.012 Å, and coordinations are Hoppe's effective ones. A cell's framework is the bonds of the cations on Ca's sites, up to 1.3 times each one's mean length. The cell counts as its phase while it keeps most of the ideal framework's bonds, gains few others, and keeps roughly its shape, so it may be tilted, distorted, or rebuilt around a dopant.", "known_errors": ["Against measurements, where the first method is judged by marks that were set beforehand. In these checks alone, a cell with any polar distortion counts as having a 1/ε of 0, since none of the measured crystals is ferroelectric.", "1/ε of rock-salt oxides at room temperature, in r²SCAN+rVV10, PBEsol and the LDA: 4 values are off by a mean 20%, 32% and 29%, or with signs −18%, −32% and −27% (mark 20%). That passes.", "1/ε between undoped oxides or their axes, in r²SCAN+rVV10, PBEsol and the LDA: 20 changes are off by 23%, 24% and 26% of their mean size (mark 50%); the sign is right in 20, 20 and 20 of 20 (mark 80%). That passes. Scored again afterwards, with each polar cell's own permittivity: 20 changes are off by 24%, 26% and 26% of their mean size; the sign is right in 20, 19 and 20 of 20.", "1/ε with doping or alloying, in rutile, perovskites and MgO, where Al in rutile has only a sign, in r²SCAN+rVV10, PBEsol and the LDA: 7 changes are off by 132%, 122% and 136% of their mean size (mark 50%); the sign is right in 8, 5 and 7 of 10 (mark 80%). That misses. Scored again afterwards, with each polar cell's own permittivity: 7 changes are off by 62%, 72% and 63% of their mean size; the sign is right in 8, 6 and 7 of 10.", "The permittivity in a field has no check against measurements for such oxides.", "Undoped oxides' soft modes at room temperature, in r²SCAN+rVV10, PBEsol and the LDA: 11 values are off by a mean 17%, 27% and 15%, or with signs −14%, −27% and −9% (mark 15%). That misses.", "Undoped oxides' lattice constants at room temperature, in r²SCAN+rVV10, PBEsol and the LDA: 12 values are off by a mean 0.2%, 0.3% and 1.2%, or with signs −0.2%, −0.3% and −1.2% (mark 0.5%). That passes.", "Undoped oxides' optical permittivity, which for the first method is PBEsol's on its structure, in r²SCAN+rVV10, PBEsol and the LDA: 7 values are off by a mean 15%, 16% and 15%, or with signs 15%, 16% and 15% (mark 10%). That misses.", "Undoped oxides' gaps, mostly optical ones, in HSE06, the dielectric-dependent hybrid, r²SCAN+rVV10, PBEsol and the LDA: 18 values are off by a mean 8%, 6%, 29%, 42% and 40%, or with signs −2.6%, 3.0%, −29%, −42% and −40% (mark 10%); 11 changes are off by 38%, 20%, 38%, 48% and 43% of their mean size (mark 50%); the sign is right in 10, 11, 10, 9 and 10 of 11 (mark 80%). That passes.", "A finer k-mesh moved a soft mode's force constant by up to 0.1 eV/Å² in rutile, anatase and SrTiO₃, which is about 3% of a permittivity of 100, and 30% of one of 1,000. Equivalent axes can differ by as much. Four cases were repeated whole on finer meshes, which moved their gaps by under 1%.", "In the first 63 repeats in Quantum ESPRESSO, with other potentials, PBEsol's 1/ε differed by a median 3%. Soft crystals differed more: KTaO₃'s permittivity was about 330 here and 2,500 there, and BaO's 109 and 75.", "A doped cell is one arrangement, and not an average over them. So the arrangement, and the cell's shape, can decide the sign of a change, and of a trend with the share.", "The learned potential slightly favours polar forms. Of the first 135 cells that were searched again from another seed, two ended lower, by 1 and 4 meV per formula unit. "], "static_permittivity_along_a_b_c": {"r²SCAN+rVV10": [23.0, 20.5, 20.5], "PBEsol": [28.5, 24.2, 24.2], "LDA": [28.5, 23.2, 23.2]}, "mean_static_permittivity": {"r²SCAN+rVV10": 21.4, "PBEsol": 25.6, "LDA": 25.0}, "principal_static_permittivities": {"r²SCAN+rVV10": [19.2, 21.9, 23.0], "PBEsol": [22.2, 26.2, 28.5], "LDA": [21.0, 25.4, 28.5]}, "optical_permittivity_along_a_b_c": {"PBEsol on the r²SCAN+rVV10 structure": [3.95, 3.95, 3.95], "PBEsol": [3.96, 3.96, 3.96], "LDA": [3.98, 3.98, 3.98]}, "along a (the most polarisable axis in PBEsol)": {"static_permittivity's_numerical_range": {"r²SCAN+rVV10": [22.2, 23.9], "PBEsol": [27.2, 30.1], "LDA": [27.1, 30.1]}, "permittivity_between_fields_of_±1_MV_per_cm": {"r²SCAN+rVV10": 23.0, "PBEsol": 28.4, "LDA": 28.4}, "polarisation_gained_in_each_field_uC_per_cm2": {"r²SCAN+rVV10": [1.95, 1.95], "PBEsol": [2.42, 2.42], "LDA": [2.42, 2.42]}, "energy_stored_in_each_field_J_per_cm3": {"r²SCAN+rVV10": [0.97, 0.97], "PBEsol": [1.21, 1.21], "LDA": [1.21, 1.21]}}, "soft_mode_along_a_b_c_per_cm": {"r²SCAN+rVV10": [117, 95, 95], "PBEsol": [111, 93, 93], "LDA": [109, 91, 91]}, "its_share_of_the_ions'_permittivity": {"r²SCAN+rVV10": [0.23, 0.13, 0.13], "PBEsol": [0.35, 0.15, 0.15], "LDA": [0.43, 0.18, 0.18]}, "the_cell's_lowest_and_highest_optical_vibration_per_cm": {"PBEsol": [93, 501]}, "gap_eV": {"r²SCAN+rVV10": 3.61, "PBEsol": 3.05, "LDA": 2.88, "HSE06": 4.77, "dielectric-dependent hybrid": 5.53}, "dielectric-dependent_hybrid's_share_of_exact_exchange": 0.253, "space_group": {"r²SCAN+rVV10": "Fmmm", "PBEsol": "Fmmm", "LDA": "Fmmm"}, "a_b_c_A": {"r²SCAN+rVV10": [4.888, 4.885, 4.885], "PBEsol": [4.873, 4.87, 4.87], "LDA": [4.816, 4.812, 4.812]}, "angles_deg": {"r²SCAN+rVV10": [89.7, 90.0, 90.0], "PBEsol": [89.7, 90.0, 90.0], "LDA": [89.6, 90.0, 90.0]}, "volume_per_formula_unit_A3": {"r²SCAN+rVV10": 29.16, "PBEsol": 28.9, "LDA": 27.88}, "mean_polar_shift_of_Ca_along_a_b_c_A": {"r²SCAN+rVV10": [0.0, 0.0, 0.0], "PBEsol": [0.0, 0.0, 0.0], "LDA": [0.0, 0.0, 0.0]}, "what_explains_them_in_r²SCAN+rVV10": {"by_element": {"Ba": {"mean_bond_A": 2.589, "shortest_bond_A": 2.566, "coordination": 6.0, "largest_shift_A": 0.0, "mean_PBEsol_born_charge_along_a_b_c_e": [2.77, 2.81, 2.81]}, "Ca": {"mean_bond_A": 2.416, "shortest_bond_A": 2.29, "coordination": 5.9, "largest_shift_A": 0.09, "mean_PBEsol_born_charge_along_a_b_c_e": [2.37, 2.37, 2.37]}, "O": {"largest_shift_A": 0.24, "mean_PBEsol_born_charge_along_a_b_c_e": [-2.42, -2.42, -2.42]}}, "framework's_bonds": {"ideal": 96, "lost": 0, "new": 0}, "valence_edge": {"over_the_mean_potential_at_the_oxygen_cores_eV": 121.26, "elements'_shares": {"O": 0.92, "Ba": 0.06}}, "conduction_edge": {"over_the_mean_potential_at_the_oxygen_cores_eV": 124.87, "elements'_shares": {"Ca": 0.81, "Ba": 0.15}}}, "changes": {"from": "rock-salt CaO, stress-free", "1000 over the mean static permittivity": {"r²SCAN+rVV10": -23.7, "PBEsol": -24.6, "LDA": -27.1, "methods_agree_on_the_sign": "yes"}, "the permittivity between fields of ±1 MV/cm along the most polarisable axis": {"r²SCAN+rVV10": 8.8, "PBEsol": 12.7, "LDA": 13.5, "methods_agree_on_the_sign": "yes"}, "the gap, in eV": {"r²SCAN+rVV10": -0.55, "PBEsol": -0.49, "LDA": -0.56, "HSE06": -0.57, "dielectric-dependent hybrid": -0.64, "methods_agree_on_the_sign": "yes"}}, "r²SCAN+rVV10_structure": {"cell_A": [[4.888, 4.899, 4.899], [4.888, 4.87, -4.87], [-4.888, 4.87, -4.87]], "fractional_positions": {"Ba": "0.2500 0.9998 0.7498; 0.2500 0.2502 0.0002", "Ca": "0.9936 0.2532 0.2468; 0.9929 0.9960 0.0040; 0.9936 0.7532 0.7468; 0.9929 0.5111 0.4889; 0.5071 0.2540 0.7460; 0.2500 0.5026 0.2526; 0.2500 0.7474 0.4974; 0.5064 0.9968 0.5032; 0.7554 0.9973 0.2527; 0.7446 0.2527 0.4973; 0.7446 0.5027 0.7473; 0.5071 0.7389 0.2611; 0.5064 0.4968 0.0032; 0.7554 0.7473 0.0027", "O": "0.9865 0.0006 0.4871; 0.9652 0.2674 0.7326; 0.9865 0.5129 0.9994; 0.5348 0.9826 0.0174; 0.2500 0.9856 0.2642; 0.4989 0.5006 0.4994; 0.0011 0.7494 0.2506; 0.2500 0.5142 0.7356; 0.2500 0.2644 0.4858; 0.5135 0.2494 0.2629; 0.7500 0.9997 0.7497; 0.5135 0.7371 0.7506; 0.2500 0.7358 0.0144; 0.7500 0.4997 0.2497; 0.7500 0.2503 0.0003; 0.7500 0.7503 0.5003"}}, "run_times": ["a search with the learned potential PET-MAD, 3 runs (16 to 32 atoms): 34 to 48 s each on 16 vCPUs (AMD EPYC, Intel Xeon).", "PBEsol relaxation in VASP, 2 runs (32 atoms): 215 to 420 s each on 32 vCPUs (AMD EPYC, Intel Xeon).", "PBEsol forces on displaced atoms in VASP, 3 runs (32 atoms): 1,318 to 1,599 s each on 32 vCPUs (AMD EPYC).", "r²SCAN+rVV10 relaxation in VASP (32 atoms): 1,034 s on 32 vCPUs (AMD EPYC).", "PBEsol permittivity and Born charges by perturbation theory in VASP, 2 runs (32 atoms): 1,264 to 1,373 s each on 32 vCPUs (Intel Xeon).", "r²SCAN+rVV10 forces on displaced atoms in VASP, 3 runs (32 atoms): 778 to 1,252 s each on 32 vCPUs (AMD EPYC, Intel Xeon).", "r²SCAN+rVV10 relaxation under constant forces in VASP (32 atoms): 1,702 s on 32 vCPUs (AMD EPYC).", "r²SCAN+rVV10 levels on a fine mesh in VASP (32 atoms): 641 s on 32 vCPUs (AMD EPYC).", "PBEsol relaxation under constant forces in VASP (32 atoms): 232 s on 32 vCPUs (Intel Xeon).", "PBEsol levels on a fine mesh in VASP, 2 runs (32 atoms): 251 to 374 s each on 32 vCPUs (AMD EPYC, Intel Xeon).", "LDA relaxation in VASP, 2 runs (32 atoms): 187 to 1,252 s each on 32 vCPUs (AMD EPYC, Intel Xeon).", "LDA forces on displaced atoms in VASP (32 atoms): 1,062 s on 32 vCPUs (AMD EPYC).", "LDA permittivity and Born charges by perturbation theory in VASP (32 atoms): 1,136 s on 32 vCPUs (AMD EPYC).", "LDA relaxation under constant forces in VASP (32 atoms): 452 s on 32 vCPUs (AMD EPYC).", "LDA levels on a fine mesh in VASP (32 atoms): 307 s on 32 vCPUs (AMD EPYC).", "HSE06 single point in VASP, 3 runs (16 to 32 atoms): 238 to 1,576 s each on 32 vCPUs (AMD EPYC, Intel Xeon).", "dielectric-dependent hybrid single point in VASP (32 atoms): 1,587 s on 32 vCPUs (Intel Xeon).", "PBEsol relaxation in VASP, 4 runs (16 atoms): 96 to 214 s each on 16 vCPUs (AMD EPYC).", "PBEsol forces on displaced atoms in VASP, 2 runs (16 atoms): 248 to 486 s each on 16 vCPUs (AMD EPYC).", "r²SCAN+rVV10 relaxation in VASP, 2 runs (16 atoms): 951 to 1,218 s each on 16 vCPUs (AMD EPYC).", "PBEsol permittivity and Born charges by perturbation theory in VASP, 2 runs (16 atoms): 528 to 1,070 s each on 16 vCPUs (AMD EPYC).", "r²SCAN+rVV10 forces on displaced atoms in VASP, 3 runs (16 atoms): 663 to 1,448 s each on 16 vCPUs (AMD EPYC).", "LDA relaxation in VASP, 2 runs (16 atoms): 184 to 287 s each on 16 vCPUs (AMD EPYC).", "LDA forces on displaced atoms in VASP, 2 runs (16 atoms): 131 to 439 s each on 16 vCPUs (AMD EPYC).", "PBEsol levels on a fine mesh in VASP, 2 runs (16 atoms): 185 to 188 s each on 16 vCPUs (AMD EPYC)."]}